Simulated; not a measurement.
{"material": "amorphous SiO₂/largely crystalline HfO₂ with an oxide layer of 75% Ce and 25% Sc", "family": "dipole layers between amorphous silica and largely crystalline hafnia", "design": {"dopant": "Ce", "codopant": "Sc", "share": 25}, "added_cations_1e14_per_cm2": {"Ce": 5.44, "Sc": 1.81}, "method": "Learned potentials made this structure. NEP89 quenched the two films, and PET-MAD relaxed them, and then, with every mass set to 25 u, melted the middle of the stack at 5000 K, held it at 3200 K for 4.5 ps, cooled it to 1400 K in 9 ps and then to 100 K, and relaxed it. r²SCAN at 500 eV (PAW, Γ point, dipole correction) then relaxed it for up to 12 steps, towards 0.12 eV/Å. Atoms tagged 0 stayed where the potentials put them, and those tagged 2 moved as one body. The undoped stacks' and crystalline oxides' values were calculated beforehand in the DFT code, with the same PAW files. A threshold shift is the vacuum step of a blank, which is the same stack with a layer of HfO₂, less this stack's.", "check_against_measurements": "This method missed its check: for six elements, differences between mean shifts were 0.32 V off, where 0.25 was allowed and predicting no change gives 0.44. That supports a large change's direction, and not its size. The other quantities are unchecked. No measured shift was compared for Ce. Measured with Sc alone, in other stacks: −0.05 V for a whole film of its oxide, with fixed charge taken out (Adachi et al., ECS Transactions 11(4), 157, 2007).", "limits": "There is no silicon channel, gate metal or fixed charge, and the layer was put at the interface by hand. The potentials have no explicit long-range electrostatics. PET-MAD's energies favour large dipoles more than r²SCAN's do, so it probably exaggerates differences between layers. The slab's free faces can set its gap. The melt's height is fixed by an assumed volume for each oxide, which the added thickness mostly repeats.", "note": "This is one small glass. Its step scatters from glass to glass by 0.6 to 1.2 V, depending on the layer, so only the mean of many is a prediction. A state's shares are as the DFT code divides it among the atoms, and another division would give other shares.", "zero_of_the_shifts": "The blank only adds HfO₂ to HfO₂, which should shift nothing, yet its vacuum step lies 0.26 ± 0.05 V from that of the stack with no layer, for an unknown cause. So the zero of these shifts is unsure by about that much, and those from the blank were mostly more negative than the measured ones.", "threshold_shift_of_all_cells_V": {"mean": -0.376, "standard_error": 0.057, "cells": 125, "mean_from_the_stack_with_no_layer": -0.111}, "r2SCAN": {"vacuum_step_hafnia_less_silica_eV": -1.085, "slab_gap_eV": 0.782, "highest_filled_state_shares": {"O": 0.92, "Si": 0.03, "Hf": 0.03, "Sc": 0.01, "Ce": 0.01}, "lowest_empty_state_shares": {"O": 0.05, "Si": 0.0, "Hf": 0.0, "Sc": 0.0, "Ce": 0.95}, "threshold_shift_V": -0.254, "largest_force_left_eV_per_angstrom": 0.105, "dopants": {"Ce": {"effective_coordination_number": 4.49, "oxygen_bond_angstrom": 2.205, "share_of_its_oxygens_on_Si": 0.58, "share_of_its_oxygens_on_Hf": 0.38}, "Sc": {"effective_coordination_number": 6.16, "oxygen_bond_angstrom": 2.125, "share_of_its_oxygens_on_Si": 0.23, "share_of_its_oxygens_on_Hf": 0.85}}, "Si_O_Si_bridges": 40, "oxygens_on_one_Si": 16, "O_O_bonds": 0}, "structure_from_the_learned_potentials": {"cell_angstrom": [10.5, 10.5, 30.0], "elements": "O Si O O O O Si O O O Si O O O Si O O Si O Si O Si O O O Si O Si Si O Si Si O O O O Si O O O O O Si O O O O O Si Si Si Si O O O O O O O O Si O O Si Si Si O O Si O Si O Hf O O O Hf Hf Hf O O O Hf Hf O O O Hf Hf O O Hf O O O O Hf O O Hf Hf Hf O O O O O O Hf O Hf O O O O O Hf O Hf Hf O Hf O Hf O O O O O O Hf O Hf O O O O O Hf Hf O O O O Sc O O Ce Ce O O O O Ce O O Sc O O O Ce O O Ce O O Ce", "tags": "10101111011001011011101010001011110111000010000100101010010000010110110022222221112212211212111112211222112221112121212121212121221122121211121111111111111111111111111", "positions_angstrom": [[7.462, 2.099, 17.284], [9.276, 6.598, 9.072], [1.105, 10.217, 10.214], [2.996, 5.014, 5.355], [7.482, 1.661, 11.758], [0.351, 8.938, 12.395], [3.419, 6.436, 16.206], [5.449, 9.72, 12.07], [1.563, 6.036, 7.086], [8.467, 6.375, 10.439], [1.329, 2.256, 12.883], [9.256, 2.443, 7.639], [2.486, 1.594, 9.079], [0.276, 1.003, 12.489], [8.118, 1.306, 7.528], [9.485, 2.239, 10.271], [5.108, 2.903, 11.572], [5.619, 5.34, 8.626], [3.601, 7.707, 12.808], [2.622, 0.278, 10.012], [6.762, 0.864, 14.263], [3.418, 9.474, 7.609], [3.206, 0.578, 11.454], [8.483, 7.932, 8.553], [6.056, 7.58, 13.506], [4.455, 5.193, 6.057], [5.246, 6.572, 5.695], [1.819, 4.564, 6.422], [4.903, 8.687, 13.16], [4.248, 5.209, 7.715], [3.468, 6.133, 13.357], [0.104, 3.364, 10.496], [1.17, 7.64, 19.011], [8.607, 3.969, 15.135], [0.328, 7.123, 9.018], [8.147, 9.031, 13.762], [0.042, 10.218, 11.438], [9.692, 4.438, 11.476], [0.644, 3.569, 8.926], [4.739, 2.2, 7.772], [10.146, 8.079, 6.644], [4.772, 8.794, 7.033], [8.435, 5.475, 11.754], [6.522, 4.073, 8.106], [7.016, 1.912, 6.494], [3.622, 9.763, 9.211], [6.17, 6.789, 8.153], [9.048, 10.313, 10.754], [5.922, 2.996, 7.015], [5.887, 7.631, 6.78], [8.223, 1.208, 10.399], [8.675, 8.676, 7.128], [8.533, 6.454, 13.047], [8.685, 10.321, 7.176], [1.379, 3.044, 11.425], [0.257, 4.085, 6.319], [2.465, 3.141, 6.943], [7.058, 4.624, 12.043], [2.119, 8.528, 7.462], [7.323, 1.287, 8.943], [10.026, 3.853, 7.772], [3.101, 0.407, 6.876], [5.366, 3.873, 5.755], [7.617, 7.491, 13.965], [0.922, 7.451, 7.525], [7.856, 10.278, 14.764], [9.188, 0.791, 14.836], [9.201, 5.213, 8.173], [5.461, 4.448, 11.565], [5.391, 5.272, 10.182], [3.167, 1.871, 7.624], [7.318, 8.254, 6.29], [9.663, 2.446, 23.116], [8.308, 9.45, 24.576], [3.057, 5.946, 24.586], [8.307, 5.945, 24.578], [9.675, 5.945, 23.109], [7.006, 4.193, 24.215], [9.675, 9.447, 23.107], [7.923, 9.679, 16.283], [1.653, 2.426, 20.767], [6.522, 7.626, 18.978], [1.761, 7.696, 24.216], [7.012, 7.696, 24.207], [1.57, 5.872, 20.775], [8.249, 0.71, 22.626], [5.858, 2.448, 24.644], [9.146, 7.873, 16.734], [7.916, 7.658, 20.443], [2.999, 4.188, 22.635], [9.377, 6.015, 20.878], [1.753, 0.698, 24.223], [10.49, 7.446, 15.208], [4.196, 9.502, 21.023], [6.839, 5.884, 20.732], [9.167, 7.77, 18.823], [5.258, 9.201, 19.239], [0.605, 2.446, 24.645], [5.528, 4.194, 22.831], [0.245, 2.464, 19.301], [2.831, 4.155, 20.516], [4.423, 5.946, 23.113], [0.279, 4.194, 22.833], [5.867, 5.951, 24.636], [9.73, 5.768, 17.146], [9.438, 2.419, 20.996], [3.012, 7.698, 22.632], [5.527, 0.7, 22.831], [4.411, 2.447, 23.123], [1.681, 9.475, 20.714], [2.868, 0.738, 20.505], [1.318, 4.186, 18.975], [5.868, 9.445, 24.637], [6.907, 2.366, 20.269], [5.538, 7.698, 22.819], [9.422, 9.421, 20.943], [7.006, 0.699, 24.215], [4.092, 5.907, 20.967], [4.422, 9.448, 23.115], [0.224, 9.468, 19.265], [3.049, 2.449, 24.604], [2.629, 7.624, 20.58], [8.25, 4.187, 22.627], [7.85, 4.21, 20.523], [0.616, 5.95, 24.64], [4.193, 9.725, 14.248], [3.057, 9.449, 24.587], [4.133, 2.407, 20.997], [0.279, 0.7, 22.832], [2.998, 0.71, 22.637], [8.414, 3.865, 17.212], [3.922, 7.752, 19.122], [1.754, 4.193, 24.222], [8.3, 2.448, 24.595], [7.772, 7.063, 15.496], [0.29, 7.697, 22.823], [9.306, 0.688, 19.016], [8.263, 7.698, 22.622], [8.09, 0.752, 20.602], [0.16, 5.874, 19.26], [6.905, 9.654, 20.397], [0.615, 9.443, 24.639], [10.089, 2.62, 17.22], [10.36, 9.523, 17.172], [9.184, 0.785, 16.975], [4.153, 4.106, 18.98], [2.046, 5.484, 16.316], [3.787, 10.432, 16.474], [8.576, 2.48, 13.562], [6.82, 4.442, 18.466], [5.27, 9.436, 17.189], [4.519, 6.131, 17.282], [4.13, 5.98, 14.8], [0.37, 5.111, 15.215], [2.714, 1.929, 13.606], [4.288, 5.159, 12.413], [5.25, 5.992, 19.106], [4.215, 0.561, 18.906], [2.806, 7.972, 15.905], [0.333, 3.163, 13.842], [4.759, 1.153, 12.756], [9.278, 4.125, 19.117], [1.391, 0.726, 18.9], [5.427, 2.546, 18.416], [1.838, 6.098, 13.54], [4.491, 1.797, 16.514], [1.5, 8.413, 14.095]]}, "structure_after_r2SCAN": {"cell_angstrom": [10.5, 10.5, 30.0], "elements": "O Si O O O O Si O O O Si O O O Si O O Si O Si O Si O O O Si O Si Si O Si Si O O O O Si O O O O O Si O O O O O Si Si Si Si O O O O O O O O Si O O Si Si Si O O Si O Si O Hf O O O Hf Hf Hf O O O Hf Hf O O O Hf Hf O O Hf O O O O Hf O O Hf Hf Hf O O O O O O Hf O Hf O O O O O Hf O Hf Hf O Hf O Hf O O O O O O Hf O Hf O O O O O Hf Hf O O O O Sc O O Ce Ce O O O O Ce O O Sc O O O Ce O O Ce O O Ce", "tags": "10101111011001011011101010001011110111000010000100101010010000010110110022222221112212211212111112211222112221112121212121212121221122121211121111111111111111111111111", "positions_angstrom": [[7.518, 1.803, 17.209], [9.276, 6.598, 9.072], [1.08, 10.15, 10.129], [2.996, 5.014, 5.355], [7.529, 1.528, 11.754], [0.373, 8.766, 12.293], [3.448, 6.139, 16.125], [5.384, 9.513, 12.047], [1.563, 6.036, 7.086], [8.466, 6.32, 10.433], [1.315, 2.087, 12.84], [9.256, 2.443, 7.639], [2.486, 1.594, 9.079], [0.279, 0.83, 12.446], [8.118, 1.306, 7.528], [9.526, 2.121, 10.253], [5.166, 2.696, 11.454], [5.619, 5.34, 8.626], [3.604, 7.45, 12.773], [2.587, 0.251, 9.98], [6.792, 0.644, 14.235], [3.418, 9.474, 7.609], [3.129, 0.48, 11.452], [8.483, 7.932, 8.553], [6.017, 7.396, 13.557], [4.455, 5.193, 6.057], [5.246, 6.572, 5.695], [1.819, 4.564, 6.422], [4.865, 8.48, 13.151], [4.248, 5.209, 7.715], [3.462, 5.864, 13.288], [0.11, 3.281, 10.475], [1.206, 7.329, 18.953], [8.61, 3.736, 15.113], [0.328, 7.123, 9.018], [8.144, 8.799, 13.721], [0.045, 10.073, 11.374], [9.697, 4.341, 11.433], [0.644, 3.569, 8.926], [4.739, 2.2, 7.772], [10.146, 8.079, 6.644], [4.772, 8.794, 7.033], [8.419, 5.341, 11.693], [6.522, 4.073, 8.106], [7.016, 1.912, 6.494], [3.622, 9.763, 9.211], [6.17, 6.789, 8.153], [9.044, 10.194, 10.708], [5.922, 2.996, 7.015], [5.887, 7.631, 6.78], [8.252, 1.112, 10.369], [8.675, 8.676, 7.128], [8.494, 6.252, 13.028], [8.685, 10.321, 7.176], [1.372, 2.919, 11.412], [0.257, 4.085, 6.319], [2.465, 3.141, 6.943], [7.054, 4.46, 11.944], [2.119, 8.528, 7.462], [7.323, 1.287, 8.943], [10.026, 3.853, 7.772], [3.101, 0.407, 6.876], [5.366, 3.873, 5.755], [7.593, 7.272, 13.959], [0.922, 7.451, 7.525], [7.876, 10.041, 14.729], [9.221, 0.534, 14.772], [9.201, 5.213, 8.173], [5.463, 4.255, 11.471], [5.375, 5.212, 10.175], [3.167, 1.871, 7.624], [7.318, 8.254, 6.29], [9.703, 2.129, 23.054], [8.348, 9.133, 24.515], [3.097, 5.629, 24.525], [8.347, 5.629, 24.516], [9.716, 5.628, 23.048], [7.046, 3.876, 24.154], [9.715, 9.13, 23.046], [7.962, 9.424, 16.236], [1.687, 2.11, 20.711], [6.55, 7.317, 18.921], [1.801, 7.379, 24.155], [7.052, 7.38, 24.146], [1.602, 5.563, 20.724], [8.289, 0.393, 22.564], [5.898, 2.131, 24.583], [9.183, 7.614, 16.7], [7.942, 7.355, 20.392], [3.039, 3.872, 22.574], [9.403, 5.706, 20.815], [1.793, 0.381, 24.162], [10.513, 7.175, 15.127], [4.23, 9.185, 20.95], [6.871, 5.575, 20.67], [9.194, 7.486, 18.762], [5.293, 8.894, 19.165], [0.645, 2.129, 24.584], [5.568, 3.877, 22.77], [0.285, 2.154, 19.257], [2.871, 3.846, 20.456], [4.463, 5.63, 23.052], [0.32, 3.877, 22.771], [5.908, 5.634, 24.574], [9.779, 5.479, 17.078], [9.481, 2.104, 20.932], [3.052, 7.381, 22.57], [5.567, 0.383, 22.77], [4.451, 2.131, 23.061], [1.704, 9.17, 20.657], [2.9, 0.424, 20.455], [1.353, 3.874, 18.923], [5.909, 9.128, 24.576], [6.964, 2.049, 20.185], [5.578, 7.381, 22.758], [9.455, 9.108, 20.879], [7.046, 0.382, 24.153], [4.125, 5.606, 20.884], [4.463, 9.131, 23.054], [0.261, 9.157, 19.223], [3.089, 2.132, 24.543], [2.675, 7.319, 20.522], [8.29, 3.87, 22.566], [7.888, 3.91, 20.485], [0.656, 5.633, 24.578], [4.107, 9.51, 14.205], [3.097, 9.132, 24.526], [4.18, 2.1, 20.9], [0.319, 0.384, 22.771], [3.038, 0.393, 22.575], [8.432, 3.567, 17.195], [3.944, 7.466, 19.038], [1.794, 3.876, 24.161], [8.34, 2.131, 24.534], [7.797, 6.816, 15.477], [0.33, 7.38, 22.761], [9.356, 0.381, 18.955], [8.303, 7.382, 22.561], [8.135, 0.44, 20.553], [0.21, 5.563, 19.23], [6.944, 9.36, 20.308], [0.655, 9.127, 24.577], [10.132, 2.341, 17.147], [10.41, 9.232, 17.098], [9.239, 0.511, 16.935], [4.178, 3.818, 18.901], [2.081, 5.196, 16.28], [3.737, 10.181, 16.486], [8.562, 2.248, 13.572], [6.842, 4.135, 18.408], [5.278, 9.188, 17.125], [4.568, 5.885, 17.183], [4.123, 5.638, 14.718], [0.373, 4.846, 15.213], [2.687, 1.791, 13.6], [4.239, 4.87, 12.334], [5.276, 5.689, 19.036], [4.229, 0.254, 18.845], [2.815, 7.657, 15.773], [0.298, 2.969, 13.805], [4.727, 0.975, 12.718], [9.315, 3.824, 19.063], [1.436, 0.416, 18.825], [5.45, 2.232, 18.404], [1.828, 5.861, 13.481], [4.491, 1.528, 16.494], [1.507, 8.123, 13.987]]}, "run_times": ["melt and quench of 2 cells with the learned potential PET-MAD, 64 runs (167 atoms): 2,553 to 7,236 s each on 4 vCPUs (AMD EPYC, Intel Xeon).", "r²SCAN relaxation, 128 runs (167 atoms): 514 to 8,829 s each on 16 vCPUs (AMD EPYC, Intel Xeon).", "HSE06 single point, 4 runs (167 atoms): 463 to 1,348 s each on 16 vCPUs (AMD EPYC, Intel Xeon)."]}